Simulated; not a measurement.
{"formula": "Gd3NiAlS7", "space_group": "P6_3", "property": "piezoelectric response", "method": {"name": "r²SCAN, from the Berry phases and stresses of strained cells, the Born charges and the vibrations at Γ, at 0 K, with those charges from Berry phases, and with the electronic permittivity in HSE06, in its magnetic order and averaged over that order's domains", "program": "dft", "known_error": "In our tests of r²SCAN on three crystals like wurtzite, d₃₃ was 2 to 20% from the measured one, and a soft crystal's coefficients, or those whose electrons' and atoms' parts largely cancel, can be much further off; none of those tests was on a magnet."}, "notes": ["The coefficients are the independent ones of one structural domain, in Voigt's notation, with x along a and y in the plane of a and b. e is for a held strain, and d for a free crystal. Both change sign in the inverted crystal.", "The remaining notes are on the crystal's structure and ground state.", "r²SCAN can choose the wrong magnetic order, or give one to a crystal that really has none."], "caution": "Some of these results are doubtful; see the notes after them.", "values": {"largest_longitudinal_e_C_per_m2": 0.91, "largest_longitudinal_d_pC_per_N": 12.1, "largest_shear_d_pC_per_N": 12.9, "size_of_hydrostatic_d_pC_per_N": 4.2, "largest_longitudinal_g_mV_m_per_N": 85.0, "largest_thickness_coupling_k2_percent": 5.6, "largest_shear_thickness_coupling_k2_percent": 3.5, "largest_clamped_film_e31f_C_per_m2": 0.44, "largest_harvesting_figure_GPa": 1.5, "e_C_per_m2": {"e14": -0.01, "e15": 0.11, "e31": 0.0, "e33": -0.91}, "d_pC_per_N": {"d14": -0.3, "d15": 2.8, "d31": 4.0, "d33": -12.1}, "elastic_constants_GPa": {"C11": 113, "C12": 34.7, "C13": 48.5, "C33": 107, "C44": 39.6}}, "structure": {"cell": {"a": 9.657, "c": 6.162}, "sites": [["Gd", "6c", 0.1553, 0.3765, 0], ["Ni", "2a", 0, 0, 0.3317], ["Al", "2b", "1/3", "2/3", 0.4248], ["S", "2b", "1/3", "2/3", 0.7862], ["S", "6c", 0.0912, 0.5686, 0.274], ["S", "6c", 0.0988, 0.2296, 0.5916]], "relaxed_in": "r²SCAN", "starting_structure": "a calculated one from the Open Quantum Materials Database"}, "ground_state": {"method": "r²SCAN", "program": "dft", "energy_above_hull_meV_per_atom": 0, "magnetic_order": "antiferromagnetic"}, "notes_on_the_results": {"notes": ["Those differ slightly, which adds to the error of any difference between the runs, and can by itself fail a check.", "Perturbation theory here doesn't take r²SCAN with spin, so the electronic permittivity, on which k² and g rest in part, is HSE06's. The field's k-mesh was a little too coarse. So HSE06's response is corrected by half of the change that PBEsol+U shows from that mesh to a converged one, since HSE06's electronic permittivity changed by about that share in our tests. Uncorrected, the mean electronic permittivity is 6.32. In our tests HSE06's electronic permittivity was 5% below the measured one in MnO, and 7 to 25% below PBEsol+U's in four oxides.", "The longitudinal e is largest in size along c, at −0.91 C/m². Of that, −0.07 comes from the electrons with the atoms held, and −0.84 from the atoms' shifts.", "A plate's most nearly longitudinal thickness vibration has a coupling k² of up to 5.6%, with the plate's normal along c. Along it, the static permittivity with the cell held is 14.8, and the stiffness against stretching is 107 GPa. A shear thickness vibration's k² is up to 3.5%, with the normal along any direction 33° from c. Its motion is along (x, y, z) = (0.82, 0.00, −0.57) if the normal lies between x and z, with an e of 0.39 C/m² in size and a stiffness at zero field of 32.0 GPa. The static permittivity along that normal is 14.9.", "In a film that its substrate holds in the plane, the transverse coefficient e₃₁,f, which is the charge on its faces for a stretch in the plane, is up to 0.44 C/m² in size, with the film's normal along any direction 58° from c. With that normal, e₃₁,f is −0.44 C/m² for a stretch along (x, y, z) = (−0.53, 0.02, 0.85) if the normal lies between x and z, against +0.05 for one across that. Of the −0.44, −0.06 comes from the electrons with the atoms held, and −0.38 from the atoms' shifts. The harvesting figure e₃₁,f²/ε is up to 1.5 GPa, with the normal along any direction 58° from c, where the film's relative permittivity is 15.1.", "In size, the largest longitudinal d is 12.1 pC/N, along c. The largest voltage coefficient g of a plate with electrodes on its faces, which is d over the free crystal's permittivity, both along its normal, is 85.0 mV m/N, along c. The largest shear coefficient of any cut is 12.9 pC/N in size, with the field along any direction 34° from c, and the shear in a plane that contains the field. The hydrostatic coefficient, which is the polarisation that an equal pressure on all sides gives, is 4.2 pC/N in size. For a field along the polar axis, in whichever sense gives the larger result, the least of the three principal strain coefficients is −4.0 pC/N.", "For comparison, the crystal was relaxed again and calculated wholly in PBEsol, with a U of 6.2 eV on Ni. Its volume there is 3.8% smaller. Its gap on the k-mesh is then 1.50 eV. That gives a largest longitudinal e of 1.06 C/m² and d of 18.8 pC/N. That relaxation, and any run in PBEsol with phonons or Berry phases, count in this record's times, but not in its values.", "The remaining notes are on the crystal's structure and ground state.", "Without a U, the gap in r²SCAN of a compound with moments on an open d shell can be several times too narrow."]}, "run_times": {"this_property": ["r²SCAN finite-difference Γ-point phonons with their ground state (48 atoms, 18 k-points, spin-polarised): 50 min on 16 vCPUs (AMD EPYC).", "r²SCAN single point with Berry-phase polarisation, 82 runs (48 atoms, spin-polarised): from 46 s to 2.9 min (both of those: 30 k-points) on 16 vCPUs, summing to 2.5 h.", "HSE06 single point (48 atoms, 6 k-points, spin-polarised): 2.1 min on 16 vCPUs (AMD EPYC).", "HSE06 DFPT permittivity and Born charges with their ground state (48 atoms, 6 k-points, spin-polarised): 3.0 h on 32 vCPUs (AMD EPYC).", "PBEsol+U single point, 3 runs (48 atoms, spin-polarised): from 21 s (12 k-points) to 95 s (48 k-points) on 16 vCPUs (AMD EPYC), summing to 2.6 min.", "PBEsol+U single point with band energies, 5 runs (48 atoms, spin-polarised): from 83 s (48 k-points, bands at 9 k-points) to 2.8 min (40 k-points, bands at 46 k-points) on 16 vCPUs, summing to 11 min.", "PBEsol+U DFPT permittivity and Born charges with their ground state (48 atoms, 6 k-points, spin-polarised): 20 min on 16 vCPUs (AMD EPYC).", "PBEsol+U DFPT permittivity and Born charges with their ground state (48 atoms, 30 k-points, further k-points of its own for the field's response, spin-polarised): 4.8 min on 16 vCPUs (AMD EPYC).", "PBEsol+U relaxation (48 atoms, 12 k-points, spin-polarised, 6 steps): 46 s on 16 vCPUs (AMD EPYC).", "PBEsol+U DFPT Γ-point phonons, permittivity and Born charges with their ground state (48 atoms, 18 k-points, further k-points of its own for the field's response, spin-polarised): 43 min on 16 vCPUs (AMD EPYC).", "PBEsol+U single point with Berry-phase polarisation, 9 runs (48 atoms, 48 k-points, spin-polarised): 89 s to 2.6 min each on 16 vCPUs (AMD EPYC), summing to 17 min.", "Together these used 178 vCPU-hours."]}}